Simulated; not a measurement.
{"formula": "Rb2TlMg2Br7", "space_group": "I4/mmm", "property": "Bader charges", "method": {"name": "r²SCAN+rVV10, with Bader's analysis of the density", "program": "our DFT code", "known_error": "In our tests on over 100 crystals, our DFT code's and VASP's mean charges of an element differed by 0.01 e in the median, and by about 0.3 e at most, in perchlorates, where our DFT code's match a calculation with all the electrons."}, "notes": ["A Bader charge is not an oxidation state: in a salt it's usually smaller, and in an alloy it also counts how the atoms share the space.", "Our own script averages the atoms' charges, and gives any maximum of the density on a bond between two like atoms of a non-metal or metalloid to those atoms.", "The values leave out spin–orbit coupling.", "The remaining notes are on the crystal's structure and ground state.", "Without spin–orbit coupling, the gap in r²SCAN+rVV10 of a halide of Tl or Pb is typically about 10% too narrow.", "With spin–orbit coupling a gap in r²SCAN+rVV10 is usually too narrow, so it needn't be nearer the real one than the gap without."], "structure": {"cell": {"a": 5.26, "c": 27.212}, "sites": [["Rb", "4e", 0, 0, 0.1806], ["Tl", "2a", 0, 0, 0], ["Mg", "4e", 0, 0, 0.4012], ["Br", "2b", 0, 0, 0.5], ["Br", "4e", 0, 0, 0.305], ["Br", "8g", 0, 0.5, 0.0935]], "relaxed_in": "r²SCAN+rVV10", "starting_structure": "a calculated one from the Alexandria database"}, "values": {"mean_charges_e": {"Rb": 0.86, "Tl": 0.77, "Mg": 1.72, "Br": -0.85}, "mean_basin_volumes_Å3": {"Rb": 29.3, "Tl": 32.3, "Mg": 5.8, "Br": 38.2}}, "ground_state": {"method": "r²SCAN+rVV10", "program": "our DFT code", "energy_above_hull_meV_per_atom": 27, "magnetic_order": "none"}, "run_times": {"this_property": ["Our DFT code, r²SCAN+rVV10 single point with Bader charges (12 atoms, 100 k-points): 22 s on 4 vCPUs (Intel Xeon)."]}}